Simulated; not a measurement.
{"formula": "Cu2MnHfS4", "space_group": "I-42m", "property": "electric field gradients and quadrupole couplings", "method": {"name": "r²SCAN", "program": "dft", "known_error": "In our tests on 74 crystals, none a known magnet or with a U, 83 quadrupole couplings lay typically 10% from the measured ones, but small ones can be far off, and in four salts with nearly degenerate d orbitals Fe's Mössbauer splittings were mostly 1.6 to 3 times too large."}, "notes": ["The gradients are for atoms at rest. Vzz is the tensor's principal value of largest size. A coupling is the size of eQVzz/h, for the isotope's tabulated quadrupole moment Q (Stone, IAEA, INDC(NDS)-0833, 2021).", "Spin–orbit coupling is left out, which can move the gradients at and beside Hf. In our tests it moved some heavy elements' by next to nothing, and Bi's in Bi₂Se₃ by over half.", "The gradients are those of the magnetic state, whose order, uneven filling of the orbitals or slight distortion can give a site a gradient or an asymmetry that the structure's symmetry forbids. Where it makes a site's atoms differ, the largest is given. An NQR line leaves out the hyperfine field of that order, which would split it.", "The remaining notes are on the crystal's structure and ground state.", "r²SCAN can choose the wrong magnetic order, or give one to a crystal that really has none."], "caution": "The crystal's structure or ground state is in some doubt; see the notes after the results.", "structure": {"cell": {"a": 5.499, "c": 10.683}, "sites": [["Cu", "4d", 0, 0.5, 0.25], ["Mn", "2a", 0, 0, 0], ["Hf", "2b", 0, 0, 0.5], ["S", "8i", 0.2499, 0.2499, 0.1326]], "relaxed_in": "r²SCAN", "starting_structure": "a calculated one from the Alexandria database"}, "values": {"sites": {"Cu": {"Vzz_1e21_V_per_m2": -0.67, "asymmetry": 0.02, "Vzz_axis": "along c", "isotope": "63Cu", "quadrupole_coupling_size_MHz": 3.56, "highest_NQR_line_MHz": 1.78}, "Mn": {"Vzz_1e21_V_per_m2": 0.82, "asymmetry": 0.01, "isotope": "55Mn", "quadrupole_coupling_size_MHz": 6.53, "highest_NQR_line_MHz": 1.96}, "Hf": {"Vzz_1e21_V_per_m2": 0.102, "asymmetry": 0.09, "isotope": "177Hf", "quadrupole_coupling_size_MHz": 8.32, "highest_NQR_line_MHz": 1.78}, "S": {"Vzz_1e21_V_per_m2": -2.1, "asymmetry": 0.45, "isotope": "33S", "quadrupole_coupling_size_MHz": 3.52, "highest_NQR_line_MHz": 1.82}}}, "ground_state": {"method": "r²SCAN", "program": "dft", "energy_above_hull_meV_per_atom": 62, "magnetic_order": "antiferromagnetic"}, "notes_on_the_results": {"notes": ["By Löwdin's projections, Cu's d orbitals hold 9.79 electrons, and dxy + dx²−y² − (dxz + dyz)/2 − dz² is −0.03, with z along the axis of Vzz. These counts move charge from anions to cations, so they compare only between sites with like neighbours, and to about 0.03 electron. A positive imbalance makes Vzz more positive, but uneven p orbitals, which aren't counted, often outweigh it.", "The remaining notes are on the crystal's structure and ground state.", "Without a U, the gap in r²SCAN of a compound with moments on an open d shell can be several times too narrow."]}, "run_times": {"this_property": ["r²SCAN single point with electric field gradients (16 atoms, 128 k-points, spin-polarised): 22 s on 16 vCPUs (AMD EPYC).", "r²SCAN single point (16 atoms, 128 k-points, spin-polarised): 21 s on 16 vCPUs (AMD EPYC).", "Together these used 11 vCPU-minutes."]}}